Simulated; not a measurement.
{"material": "amorphous SiO₂/largely crystalline HfO₂ with an oxide layer of 50% Ca and 50% Y", "family": "dipole layers between amorphous silica and largely crystalline hafnia", "design": {"dopant": "Ca", "codopant": "Y", "share": 50}, "added_cations_1e14_per_cm2": {"Ca": 3.63, "Y": 3.63}, "method": "Learned potentials made this structure. NEP89 quenched the two films, and PET-MAD relaxed them, and then, with every mass set to 25 u, melted the middle of the stack at 5000 K, held it at 3200 K for 4.5 ps, cooled it to 1400 K in 9 ps and then to 100 K, and relaxed it. r²SCAN at 500 eV (PAW, Γ point, dipole correction) then relaxed it for up to 12 steps, towards 0.12 eV/Å. Atoms tagged 0 stayed where the potentials put them, and those tagged 2 moved as one body. The undoped stacks' and crystalline oxides' values were calculated beforehand in the DFT code, with the same PAW files. A threshold shift is the vacuum step of a blank, which is the same stack with a layer of HfO₂, less this stack's.", "check_against_measurements": "This method missed its check: for six elements, differences between mean shifts were 0.32 V off, where 0.25 was allowed and predicting no change gives 0.44. That supports a large change's direction, and not its size. The other quantities are unchecked. No measured shift was compared for Ca. Measured with Y alone, in other stacks: −0.14 V for 0.1 nm of its oxide, and −0.22 V for 0.7 nm (Zheng et al., IEEE Transactions on Electron Devices, 2022).", "limits": "There is no silicon channel, gate metal or fixed charge, and the layer was put at the interface by hand. The potentials have no explicit long-range electrostatics. PET-MAD's energies favour large dipoles more than r²SCAN's do, so it probably exaggerates differences between layers. The slab's free faces can set its gap. The melt's height is fixed by an assumed volume for each oxide, which the added thickness mostly repeats.", "note": "This is one small glass. Its step scatters from glass to glass by 0.6 to 1.2 V, depending on the layer, so only the mean of many is a prediction. A state's shares are as the DFT code divides it among the atoms, and another division would give other shares.", "zero_of_the_shifts": "The blank only adds HfO₂ to HfO₂, which should shift nothing, yet its vacuum step lies 0.26 ± 0.05 V from that of the stack with no layer, for an unknown cause. So the zero of these shifts is unsure by about that much, and those from the blank were mostly more negative than the measured ones.", "threshold_shift_of_all_cells_V": {"mean": -0.735, "standard_error": 0.08, "cells": 128, "mean_from_the_stack_with_no_layer": -0.47}, "r2SCAN": {"vacuum_step_hafnia_less_silica_eV": 2.563, "slab_gap_eV": 1.385, "highest_filled_state_shares": {"O": 0.95, "Si": 0.0, "Hf": 0.04, "Ca": 0.0, "Y": 0.0}, "lowest_empty_state_shares": {"O": 0.62, "Si": 0.36, "Hf": 0.0, "Ca": 0.0, "Y": 0.01}, "threshold_shift_V": -3.448, "largest_force_left_eV_per_angstrom": 0.065, "dopants": {"Ca": {"effective_coordination_number": 4.33, "oxygen_bond_angstrom": 2.267, "share_of_its_oxygens_on_Si": 0.07, "share_of_its_oxygens_on_Hf": 0.87}, "Y": {"effective_coordination_number": 4.58, "oxygen_bond_angstrom": 2.198, "share_of_its_oxygens_on_Si": 0.44, "share_of_its_oxygens_on_Hf": 0.5}}, "Si_O_Si_bridges": 44, "oxygens_on_one_Si": 7, "O_O_bonds": 0}, "structure_from_the_learned_potentials": {"cell_angstrom": [10.5, 10.5, 29.0], "elements": "O Si O O O O Si O O O Si O O Si O O Si Si Si O O Si O O O Si Si O Si O O O Si O O Si Si O O Si O Si O Si O O O O Si Si O O Si O O Si O O Si O O O O O O O Si O O O Si O O O Hf O O O O O Hf O O Hf O O Hf O O O Hf O O O Hf O O O Hf O Hf O O O O O O O O O O O Hf O O Hf Hf Hf O O Hf O O Hf Hf Hf Hf Hf Hf Hf O O O Hf Hf Hf O O O O O O Hf O O O Ca Y O O O Y Y O O Ca O O Y Ca O Ca", "tags": "010010001011001101110100101100110100100110001000000100100001011101101111112212221112112212212112212111222112122222112122222121222111111121111212111111111111111111", "positions_angstrom": [[7.891, 5.193, 6.458], [9.306, 1.977, 10.654], [6.822, 0.282, 8.188], [1.609, 0.13, 8.138], [2.005, 1.299, 10.397], [0.536, 1.276, 6.017], [8.693, 3.921, 7.122], [8.406, 7.182, 8.159], [3.202, 9.443, 12.08], [0.491, 7.145, 8.051], [8.929, 4.747, 10.222], [7.849, 1.821, 9.999], [2.058, 3.404, 5.508], [9.74, 7.282, 9.098], [9.836, 6.082, 10.197], [7.065, 8.997, 10.133], [4.563, 2.6, 8.396], [9.751, 8.725, 13.501], [3.859, 4.177, 10.954], [7.502, 5.003, 10.883], [5.439, 8.671, 7.891], [10.348, 1.226, 13.456], [3.94, 5.146, 5.369], [1.858, 6.798, 5.778], [3.108, 5.37, 10.104], [4.308, 0.776, 6.068], [6.557, 5.588, 12.093], [10.148, 10.254, 14.148], [6.03, 9.64, 9.041], [7.02, 7.79, 5.985], [5.888, 9.732, 12.345], [4.077, 1.262, 12.119], [7.302, 1.797, 8.454], [9.992, 8.664, 9.826], [4.41, 7.724, 5.623], [0.564, 7.515, 6.455], [6.979, 8.652, 11.745], [9.622, 7.086, 5.827], [4.414, 2.258, 5.319], [2.59, 1.868, 11.861], [9.589, 1.133, 11.996], [1.221, 1.483, 8.94], [6.127, 2.892, 8.494], [3.434, 6.524, 6.105], [7.149, 5.432, 13.538], [3.928, 3.719, 7.442], [5.436, 10.142, 5.71], [4.317, 1.161, 7.659], [8.194, 6.815, 6.579], [3.628, 3.622, 5.853], [8.135, 2.38, 7.17], [0.606, 8.599, 12.614], [0.884, 2.815, 6.437], [3.536, 6.479, 7.715], [10.203, 1.388, 9.422], [1.424, 10.497, 6.516], [8.848, 4.271, 8.683], [2.868, 0.084, 5.78], [5.616, 8.594, 6.274], [9.689, 3.516, 10.987], [0.703, 9.109, 6.198], [6.304, 7.18, 11.791], [2.732, 3.486, 11.938], [4.817, 10.233, 9.997], [10.112, 3.799, 6.349], [4.059, 2.949, 9.894], [2.975, 6.624, 9.171], [1.507, 2.741, 7.953], [5.102, 4.796, 11.744], [8.37, 8.766, 12.587], [4.525, 10.233, 11.619], [2.626, 7.989, 9.753], [6.62, 0.522, 16.05], [10.071, 5.157, 16.213], [10.042, 0.59, 22.151], [8.295, 9.974, 21.864], [8.326, 3.546, 17.986], [6.543, 9.652, 23.676], [8.294, 7.25, 21.672], [8.29, 2.001, 21.665], [6.499, 4.721, 18.22], [1.233, 6.072, 18.19], [4.766, 5.981, 18.062], [4.792, 8.505, 23.254], [9.953, 6.069, 20.004], [4.684, 3.389, 17.85], [1.291, 8.506, 23.257], [1.291, 4.728, 21.867], [4.744, 0.653, 18.072], [4.792, 9.975, 21.862], [8.291, 3.252, 23.251], [6.535, 6.124, 19.994], [8.293, 4.726, 21.865], [10.047, 3.295, 19.814], [10.055, 10.047, 18.382], [3.043, 1.959, 23.621], [3.047, 7.211, 23.629], [2.704, 5.149, 16.221], [6.542, 5.839, 22.156], [10.032, 8.591, 19.811], [9.964, 4.771, 18.386], [6.663, 4.575, 16.218], [4.79, 4.727, 21.866], [6.539, 7.211, 23.624], [6.541, 1.96, 23.619], [3.032, 6.076, 19.988], [4.496, 8.59, 17.531], [4.788, 7.252, 21.669], [6.449, 8.573, 19.25], [4.79, 2.001, 21.665], [10.038, 1.958, 23.624], [1.291, 9.976, 21.864], [3.042, 0.59, 22.15], [1.289, 7.254, 21.675], [1.216, 3.53, 17.915], [8.263, 2.113, 19.545], [8.293, 8.504, 23.255], [3.024, 4.735, 18.282], [3.041, 9.652, 23.677], [1.288, 2.003, 21.667], [4.79, 3.252, 23.251], [10.044, 9.651, 23.68], [10.039, 7.209, 23.633], [1.276, 7.5, 19.589], [10.041, 5.842, 22.159], [1.296, 2.169, 19.542], [1.29, 3.254, 23.253], [6.544, 0.589, 22.149], [3.041, 5.842, 22.158], [6.504, 9.37, 17.199], [8.732, 1.002, 17.886], [3.014, 0.775, 19.962], [6.593, 0.887, 20.062], [8.21, 7.501, 19.478], [4.749, 7.473, 19.461], [4.827, 2.056, 19.545], [6.541, 4.4, 23.679], [8.468, 8.845, 17.782], [1.128, 8.685, 17.675], [10.044, 0.762, 20.058], [2.989, 8.621, 19.587], [10.041, 4.399, 23.681], [3.017, 10.074, 18.043], [3.04, 4.4, 23.681], [10.004, 2.352, 14.497], [3.018, 3.293, 19.743], [4.776, 1.736, 16.176], [1.277, 9.318, 10.745], [1.506, 1.309, 12.978], [3.046, 0.244, 15.914], [6.587, 7.835, 15.933], [8.002, 6.167, 15.536], [1.049, 6.91, 16.156], [2.657, 7.784, 15.023], [6.5, 3.322, 19.675], [1.106, 3.588, 15.714], [1.252, 0.754, 18.049], [8.22, 6.107, 17.988], [2.342, 9.62, 14.237], [4.515, 6.789, 15.936], [9.73, 7.673, 14.707], [8.156, 2.223, 16.115]]}, "structure_after_r2SCAN": {"cell_angstrom": [10.5, 10.5, 29.0], "elements": "O Si O O O O Si O O O Si O O Si O O Si Si Si O O Si O O O Si Si O Si O O O Si O O Si Si O O Si O Si O Si O O O O Si Si O O Si O O Si O O Si O O O O O O O Si O O O Si O O O Hf O O O O O Hf O O Hf O O Hf O O O Hf O O O Hf O O O Hf O Hf O O O O O O O O O O O Hf O O Hf Hf Hf O O Hf O O Hf Hf Hf Hf Hf Hf Hf O O O Hf Hf Hf O O O O O O Hf O O O Ca Y O O O Y Y O O Ca O O Y Ca O Ca", "tags": "010010001011001101110100101100110100100110001000000100100001011101101111112212221112112212212112212111222112122222112122222121222111111121111212111111111111111111", "positions_angstrom": [[7.891, 5.193, 6.458], [9.296, 1.96, 10.596], [6.822, 0.282, 8.188], [1.609, 0.13, 8.138], [1.937, 1.268, 10.403], [0.536, 1.276, 6.017], [8.693, 3.921, 7.122], [8.406, 7.182, 8.159], [3.134, 9.414, 11.965], [0.491, 7.145, 8.051], [8.879, 4.755, 10.221], [7.822, 1.805, 9.992], [2.058, 3.404, 5.508], [9.74, 7.282, 9.098], [9.813, 6.08, 10.194], [7.018, 8.927, 10.094], [4.563, 2.6, 8.396], [9.644, 8.512, 13.349], [3.748, 4.125, 10.924], [7.392, 5.042, 10.691], [5.439, 8.671, 7.891], [10.25, 1.013, 13.324], [3.94, 5.146, 5.369], [1.858, 6.798, 5.778], [2.991, 5.31, 10.057], [4.308, 0.776, 6.068], [6.464, 5.531, 11.965], [10.058, 10.036, 13.972], [6.03, 9.64, 9.041], [7.02, 7.79, 5.985], [5.817, 9.677, 12.295], [4.019, 1.231, 12.101], [7.302, 1.797, 8.454], [9.948, 8.704, 9.738], [4.41, 7.724, 5.623], [0.564, 7.515, 6.455], [6.859, 8.561, 11.697], [9.622, 7.086, 5.827], [4.414, 2.258, 5.319], [2.513, 1.802, 11.89], [9.653, 0.945, 11.786], [1.221, 1.483, 8.94], [6.127, 2.892, 8.494], [3.434, 6.524, 6.105], [7.15, 5.284, 13.33], [3.928, 3.719, 7.442], [5.436, 10.142, 5.71], [4.317, 1.161, 7.659], [8.194, 6.815, 6.579], [3.628, 3.622, 5.853], [8.135, 2.38, 7.17], [0.489, 8.389, 12.432], [0.884, 2.815, 6.437], [3.536, 6.479, 7.715], [10.171, 1.494, 9.298], [1.424, 10.497, 6.516], [8.848, 4.271, 8.683], [2.868, 0.084, 5.78], [5.616, 8.594, 6.274], [9.589, 3.503, 11.009], [0.703, 9.109, 6.198], [6.128, 7.117, 11.698], [2.637, 3.423, 11.903], [4.812, 10.26, 9.966], [10.112, 3.799, 6.349], [3.989, 2.907, 9.861], [2.949, 6.605, 9.171], [1.507, 2.741, 7.953], [5.015, 4.737, 11.651], [8.273, 8.626, 12.452], [4.469, 10.214, 11.585], [2.582, 7.981, 9.705], [6.195, 0.234, 15.715], [9.721, 4.871, 15.908], [9.618, 0.188, 21.813], [7.87, 9.572, 21.526], [7.857, 3.187, 17.575], [6.118, 9.25, 23.338], [7.869, 6.848, 21.334], [7.866, 1.598, 21.327], [6.08, 4.402, 17.938], [0.844, 5.674, 17.89], [4.319, 5.617, 17.807], [4.367, 8.102, 22.916], [9.553, 5.693, 19.669], [4.322, 3.032, 17.542], [0.867, 8.104, 22.919], [0.867, 4.325, 21.529], [4.391, 0.264, 17.76], [4.367, 9.573, 21.524], [7.867, 2.849, 22.913], [6.126, 5.743, 19.645], [7.868, 4.323, 21.527], [9.596, 2.917, 19.452], [9.658, 9.658, 18.05], [2.619, 1.557, 23.283], [2.622, 6.808, 23.291], [2.348, 4.758, 15.928], [6.118, 5.437, 21.818], [9.629, 8.216, 19.474], [9.547, 4.406, 18.066], [6.089, 4.643, 15.91], [4.365, 4.325, 21.528], [6.114, 6.809, 23.286], [6.117, 1.557, 23.281], [2.601, 5.696, 19.678], [4.098, 8.232, 17.252], [4.364, 6.849, 21.331], [6.042, 8.207, 18.963], [4.365, 1.598, 21.327], [9.614, 1.556, 23.286], [0.867, 9.574, 21.526], [2.617, 0.188, 21.812], [0.864, 6.851, 21.337], [0.802, 3.149, 17.61], [7.833, 1.735, 19.206], [7.869, 8.101, 22.917], [2.62, 4.358, 18.02], [2.616, 9.25, 23.339], [0.864, 1.601, 21.329], [4.366, 2.849, 22.913], [9.619, 9.248, 23.342], [9.615, 6.806, 23.295], [0.868, 7.109, 19.287], [9.617, 5.439, 21.821], [0.865, 1.779, 19.218], [0.866, 2.852, 22.915], [6.119, 0.186, 21.811], [2.616, 5.44, 21.82], [6.062, 9.098, 16.941], [8.336, 0.614, 17.538], [2.606, 0.391, 19.608], [6.194, 0.498, 19.696], [7.803, 7.155, 19.186], [4.334, 7.118, 19.173], [4.45, 1.684, 19.232], [6.117, 3.998, 23.341], [8.044, 8.473, 17.456], [0.77, 8.306, 17.346], [9.625, 0.381, 19.707], [2.572, 8.245, 19.311], [9.617, 3.997, 23.343], [2.624, 9.707, 17.809], [2.615, 3.998, 23.343], [9.677, 2.116, 14.258], [2.608, 2.898, 19.42], [4.364, 1.43, 15.913], [1.215, 9.31, 10.711], [1.418, 1.237, 12.965], [2.695, -0.063, 15.682], [6.187, 7.652, 15.587], [7.689, 6.026, 15.421], [0.795, 6.526, 15.879], [2.436, 7.338, 14.7], [6.107, 2.958, 19.371], [0.752, 3.294, 15.458], [0.842, 0.37, 17.72], [7.841, 5.749, 17.706], [2.197, 9.222, 14.101], [4.282, 6.308, 15.668], [9.568, 7.451, 14.515], [7.82, 1.781, 15.796]]}, "run_times": ["melt and quench of 2 cells with the learned potential PET-MAD, 64 runs (162 atoms): 2,284 to 5,014 s each on 4 vCPUs (AMD EPYC, Intel Xeon).", "r²SCAN relaxation, 128 runs (162 atoms): 101 to 951 s each on 16 vCPUs (AMD EPYC, Intel Xeon).", "HSE06 single point, 4 runs (162 atoms): 421 to 576 s each on 16 vCPUs (AMD EPYC)."]}